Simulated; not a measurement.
{"formula": "V2Ni", "space_group": "P4_2/mnm", "property": "magnetocrystalline anisotropy and orbital moments", "method": {"name": "r²SCAN with spin–orbit coupling, in the projected form, by second variation, summed by tetrahedra, without the spins' canting", "program": "dft", "known_error": "On 20 ferromagnetic metals in our tests, given their measured structures and orders, it had the measured easy direction for 16 and the anisotropy constant within a factor of two for 10, but another order can reverse its sign. r²SCAN has no unique form for spins that can tilt. On 60 random magnets with small cells, in the DFT code but with smearing, older PAW data and coarser k-meshes, the spin–orbit part in its multicollinear form, which we trust less, differed from the projected form's by a median of 21%, and had the other sign for 6."}, "notes": ["The anisotropy is for 0 K, and includes the dipolar energy. We haven't tested the orbital moments against measurements."], "caution": "The crystal's structure or ground state is in some doubt; see the notes after the results.", "structure": {"cell": {"a": 8.917, "c": 4.597}, "sites": [["V", "4f", 0.3921, 0.3921, 0], ["V", "8i", 0.1242, 0.4633, 0], ["V", "8j", 0.1787, 0.1787, 0.2545], ["Ni", "2a", 0, 0, 0], ["Ni", "8i", 0.068, 0.7408, 0]], "relaxed_in": "r²SCAN", "starting_structure": "a calculated one from the Open Quantum Materials Database"}, "values": {"anisotropy_constant_MJ_per_m3": 0.039, "anisotropy_energy_meV_per_magnetic_atom": 0.0063, "easy_axis": "c", "direction_is_clear_of_the_k_point_error": true, "spin_magnetisation_T": 0.12, "orbital_moments_μB": {"spins along c": {"V1": -0.003, "V2": 0.0, "Ni1": 0.021, "Ni2": 0.011}, "spins along a": {"V1": -0.004, "V2": -0.003, "Ni1": 0.013, "Ni2": 0.008}}}, "ground_state": {"method": "r²SCAN", "program": "dft", "energy_above_hull_meV_per_atom": 2, "magnetic_order": "ferrimagnetic", "kind_of_order_is_decided_in_this_method": false}, "notes_on_the_results": {"notes": ["In the calculated order, spins are parallel out to 2.41 Å, and opposed in all of the Ni1–V1 pairs at 2.67 Å and in all of the Ni2–V1 pairs at 2.69 Å. An element's sites are numbered as they come in the structure. The real crystal's pattern can be another.", "Spin–orbit coupling is added to the collinear state by second variation. In r²SCAN the spin moments within atomic spheres are V1 −0.23, V2 0.15, V3 0.14, Ni1 0.31, Ni2 0.19 μB. The magnetic atoms are taken to be those of V1, Ni1 and Ni2.", "The easy axis is c. Spins at right angles to it, along a, cost 0.0063 meV per magnetic atom more, so K = 0.0387 MJ/m³, to within about 0.0089 from the k-points and how they are summed.", "In meV per magnetic atom, the energy along a less that along c is made of +0.0037 from spin–orbit coupling in second variation with smearing, +0.0029 from removing the smearing and −0.0003 from the dipolar fields between the atoms (without a sample's shape). Half the change in each element's spin–orbit energy is V −0.0003, Ni +0.0038. That splits what two elements cause together equally between them, and would add up to the first part if second order were exact. The shares leave out what removing the smearing adds, so they are at best a rough guide to which element causes the anisotropy.", "Orbital moments are means over a site's atoms, projected on orthogonalised (Löwdin) atomic orbitals, in second variation, and positive where parallel to the atom's spin.", "The anisotropy field 2|K|/M would be 0.80 T and the hardness 1.81, but no field, magnetic hardness or energy product is given as a value where μ₀M is under 0.2 T.", "The dipolar part is summed over the spin density of the run without spin–orbit coupling. It leaves out each atom's field on itself, taking an atom to be all the points that lie nearest to it.", "In its projected form, r²SCAN sees the spin density only along the direction that is being tested, so a tilt of the spins away from that direction has no exchange field. Symmetry lets the spins cant when they lie along some of these directions. The projected form leaves out the energy of that canting, which can exceed the whole anisotropy, and reverse its sign.", "The finest k-mesh has 864 points. The directions' energies are summed on it by tetrahedra, which have no smearing but converge more slowly with the k-mesh. The density, the spin and orbital moments and the elements' shares have a Gaussian smearing of 0.1 eV. The PAW data and the cutoff, of 528 eV, are the defaults of the DFT code.", "The remaining notes are on the crystal's structure and ground state.", "The magnetic order is undecided, since the lowest states are too close to rank with confidence. DFT often gives a metal weak moments that the real one lacks, so this one's may not be real."]}, "run_times": {"this_property": ["r²SCAN single point (30 atoms, 108 k-points, spin-polarised): 56 s on 8 vCPUs (Intel Xeon).", "NumPy and SciPy, dipolar sum over the spin density: 17 s on 8 vCPUs (Intel Xeon).", "r²SCAN single point with force-theorem magnetic anisotropy, continued from the converged state (30 atoms, 108 k-points, 864-point k-mesh for the non-self-consistent bands, spin-polarised): 10 min on 8 vCPUs (Intel Xeon).", "Together these used 93 vCPU-minutes."]}}